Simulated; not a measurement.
{"formula": "MgRuSbO6", "space_group": "P4_2nm", "property": "lattice thermal conductivity", "of": {"temperature_K": 600}, "method": {"name": "the phonons' Boltzmann equation with three-phonon, four-phonon and isotope scattering but none by spins, and wave-like tunnelling between branches, on forces from r²SCAN", "program": "The DFT code, phono3py 4.13 and FourPhonon 1.3, with our own scripts for the force constants", "known_error": "In our test of r²SCAN near 300 K on 44 crystals that are bonded in three dimensions, it lay typically 13% above single crystals' measured values and 50% above polycrystals', and one in ten was off by a factor of 2. None of those was a metal or a magnet, or held hydrogen."}, "notes": ["The crystal is taken as perfectly ordered, and any mixing of its elements on one kind of site, as in a solid solution, would usually lower the conductivity, and greatly if their masses differ widely.", "The conductivity is a mean over directions, for the perfect lattice as it is at 0 K, whether or not that survives to this temperature.", "The force constants were fitted to the forces in 40 randomly displaced supercells, with Born charges found by perturbation theory with PBEsol+U, on the crystal as relaxed in that, with a U of 3.5 eV on Ru.", "The forces are those of the antiferromagnetic state that was calculated, at 0 K. Heat that the spins carry is left out, and so is their scattering of phonons. That scattering would lower the lattice's part, above all where the spins are disordered. In our test at 300 K, MnF₂, MnO and MnTe, and NiO and Fe₂O₃ with a U, came out at 0.7 to 1.4 times their measured conductivities, but Cr₂O₃ at 3.4 times.", "The strongest bonds set the cubic forces' share, which says little of a loosely held atom.", "The carriers' medians are weighted by the heat that each mode carries, and that of the free path needn't be the product of the other two. These medians follow whichever modes still carry the heat, so more scattering can raise them.", "Branches are counted from the lowest at each wavevector.", "The phonons' mesh has 405 wavevectors, and a listed mode's share of the heat is that of all its equivalent wavevectors together. The modes nearest Γ also stand for the longer waves that the mesh misses, so their shares, and those of the lowest frequencies, depend on the mesh.", "Tunnelling between branches is in the conductivity, and is left out of the shares of the heat and of the medians.", "An element's sites are numbered in the order in which the structure lists them.", "The heat capacity and the diffusivity too are the vibrations' alone.", "Wavevectors q are in the reciprocal axes of the conventional cell.", "The values leave out spin–orbit coupling.", "The remaining notes are on the crystal's structure and ground state.", "The magnetic orders were compared without spin–orbit coupling, which is strong on Ru, and can change which is lowest.", "r²SCAN can choose the wrong magnetic order, or give one to a crystal that really has none."], "caution": "The crystal's structure or ground state is in some doubt; see the notes after the results.", "values": {"conductivity_W_per_m_K": 9.3, "conductivity_by_axis_W_per_m_K": {"a": 8.6, "b": 8.6, "c": 11}, "isotopically_pure_conductivity_W_per_m_K": 9.4, "conductivity_in_100_nm_grains_W_per_m_K": 6.2, "conductivity_by_axis_within_one_100_nm_grain_W_per_m_K": {"a": 6.1, "b": 6.1, "c": 6.3}, "frequency_below_which_heat_is_carried_in_100_nm_grains_cm-1": {"50%": 102, "90%": 254}, "percent_of_heat_by_the_lowest_three_branches_in_100_nm_grains": 64, "lattice_thermal_diffusivity_mm2_per_s": 2.7, "isochoric_heat_capacity_MJ_per_m3_K": 3.44, "heat_carriers": {"median_free_path_nm": 39, "median_speed_km_per_s": 3.9, "median_lifetime_ps": 9.4, "percent_of_heat_capacity_that_carries_half_the_heat": 0.78}, "frequency_below_which_heat_is_carried_cm-1": {"50%": 80, "90%": 193}, "percent_of_heat_by_frequency_cm-1": {"0 to 50": 20, "50 to 100": 43, "100 to 150": 22, "150 to 200": 6, "200 to 250": 3, "250 to 300": 2, "over 300": 5}, "percent_of_heat_by_branch": {"1": 34, "2": 20, "3": 20, "4": 5, "5": 5, "6": 2, "7 to 54": 13}, "modes_that_carry_the_most_heat": [{"branch": 3, "at": "q = (0, 0, 1/5)", "equivalent_wavevectors": 2, "frequency_cm-1": 61, "speed_km_per_s": 8.2, "lifetime_ps": 38, "percent_of_heat": 5.2}, {"branch": 3, "at": "q = (1/9, 0, 1/5)", "equivalent_wavevectors": 8, "frequency_cm-1": 80, "speed_km_per_s": 7.3, "lifetime_ps": 12, "percent_of_heat": 4.9}, {"branch": 1, "at": "q = (1/9, 0, 0)", "equivalent_wavevectors": 4, "frequency_cm-1": 33, "speed_km_per_s": 4.0, "lifetime_ps": 64, "percent_of_heat": 4.7}, {"branch": 1, "at": "q = (1/9, 0, 1/5)", "equivalent_wavevectors": 8, "frequency_cm-1": 43, "speed_km_per_s": 3.9, "lifetime_ps": 26, "percent_of_heat": 2.9}, {"branch": 3, "at": "q = (1/9, 0, 0)", "equivalent_wavevectors": 4, "frequency_cm-1": 51, "speed_km_per_s": 6.2, "lifetime_ps": 15, "percent_of_heat": 2.7}, {"branch": 1, "at": "q = (0, 0, 1/5)", "equivalent_wavevectors": 2, "frequency_cm-1": 30, "speed_km_per_s": 4.1, "lifetime_ps": 80, "percent_of_heat": 2.6}, {"branch": 2, "at": "q = (0, 0, 1/5)", "equivalent_wavevectors": 2, "frequency_cm-1": 30, "speed_km_per_s": 4.1, "lifetime_ps": 80, "percent_of_heat": 2.6}, {"branch": 1, "at": "q = (2/9, 1/9, 1/5)", "equivalent_wavevectors": 16, "frequency_cm-1": 65, "speed_km_per_s": 4.2, "lifetime_ps": 13, "percent_of_heat": 2.5}], "heat_capacity_weighted_anharmonic_linewidth_percent_of_frequency": 2.3, "cubic_forces_at_classical_thermal_displacements_percent_of_harmonic": 20, "four_phonon_percent_of_heat_carrying_phonons_scattering": 6, "tunnelling_percent_of_conductivity": 6}, "structure": {"cell": {"a": 4.647, "c": 9.152}, "sites": [["Mg", "2a", 0, 0, 0], ["Ru", "2a", 0, 0, 0.3308], ["Sb", "2a", 0, 0, 0.6684], ["O", "4c", 0.1878, 0.1878, 0.4971], ["O", "4c", 0.1969, 0.1969, 0.1738], ["O", "4c", 0.2012, 0.2012, 0.8288]], "relaxed_in": "r²SCAN", "starting_structure": "a calculated one from the Alexandria database"}, "ground_state": {"method": "r²SCAN", "program": "dft", "energy_above_hull_meV_per_atom": 40, "magnetic_order": "antiferromagnetic"}, "notes_on_the_results": {"notes": ["The conductivity would be 7% higher without four-phonon scattering, and unchanged in the relaxation-time approximation.", "Our own correction for the longest sound waves, which phono3py's mesh samples poorly, gives 14% of the conductivity.", "The grains' walls are taken to scatter every phonon. The conductivity in grains includes 0.53 W/(m K) of tunnelling, which was calculated again with the walls' scattering added to the modes' widths. The values by axis within one grain include tunnelling.", "Tunnelling isn't calculated again for the mean values without four-phonon scattering and with one isotope of each element, but is held at 0.52 W/(m K).", "By the fitted force constants, the lowest optical mode at Γ is 106 cm⁻¹, moving the atoms mostly perpendicular to c, with 100% of its kinetic energy on O (38% on O2 and 36% on O3); and the lowest mode of the waves that double the cell, at Z, is 68 cm⁻¹, moving the atoms mostly perpendicular to c, with 40% of its kinetic energy on Sb, 31% on Ru and 23% on O. A mode can be low because its atoms are heavy, so these shares needn't show which atom is held most loosely.", "A separate calculation of its harmonic spectrum, by frozen waves, found no imaginary mode at its own wavevectors.", "The remaining notes are on the crystal's structure and ground state.", "Without a U, the gap in r²SCAN of a compound with moments on an open d shell can be several times too narrow."]}, "run_times": {"this_property": ["Drawing of randomly displaced supercells: 4 s on 4 vCPUs (AMD EPYC).", "r²SCAN single point, 44 runs (spin-polarised): from 38 s (108 atoms, 6 k-points) to 4.1 min (180 atoms, 12 k-points) on 16 vCPUs (AMD EPYC), summing to 60 min.", "PBEsol+U single point (36 atoms, 32 k-points, spin-polarised): 27 s on 4 vCPUs (AMD EPYC).", "PBEsol+U single point, 2 runs (36 atoms, spin-polarised): 20 s (100 k-points) and 26 s (128 k-points) on 16 vCPUs (AMD EPYC).", "PBEsol+U relaxation (36 atoms, 75 k-points, spin-polarised, 6 steps): 24 s on 16 vCPUs (AMD EPYC).", "PBEsol+U single point with band energies, 2 runs (36 atoms, 100 k-points, spin-polarised): 26 s (bands at 10 k-points) and 33 s (bands at 34 k-points) on 16 vCPUs (AMD EPYC).", "PBEsol+U DFPT permittivity and Born charges with their ground state (36 atoms, 100 k-points, further k-points of its own for the field's response, spin-polarised): 89 s on 16 vCPUs (AMD EPYC).", "phono3py and FourPhonon, phonon Boltzmann transport with three-phonon scattering and randomly sampled four-phonon processes, after a fit of force constants to given forces (18 atoms, 405 three-phonon q-points): 3.2 min on 16 vCPUs (AMD EPYC).", "Together these used 18 vCPU-hours."]}}